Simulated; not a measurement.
{"formula": "La2CoZnN", "space_group": "P4/mmm", "property": "optical response and colour of a metal", "method": {"name": "r²SCAN", "program": "dft", "known_error": "In our tests on 21 metals, its reflectance near 633 nm missed the measured one by 4 percentage points in the median, but by 19 to 28 in copper, TiN and AuAl₂, and in an earlier test by 38 in VN."}, "notes": ["The spectrum is that of independent particles, without local fields or spin–orbit coupling. The free electrons' damping isn't calculated, but taken as 0.1 eV. The transitions between bands are smeared by 0.1 eV, and their lifetimes, which would smooth peaks and dips, are left out.", "A reflectance is a flat surface's at normal incidence, and the colour is that of its mirror reflection in daylight. They and ε are means over polarisations. The film is free-standing and has that mean ε, and the sunlight is AM1.5G. The sphere is far smaller than the wavelength, and a value for a range is a mean over photon energy.", "These are the figures of the magnetic order that is given, and can change much with that order. The plasma energy and colour can be far off if the moments are false. r²SCAN misplaces the f levels of La, so the transitions from or to them are unreliable.", "The lowest plasmon is taken as the first energy at which ε₁ rises through zero with an ε₂ under 2, or under 5 if that zero is sharp. The strongest peak of energy loss can lie far higher. Over 8 eV ε₁ often grazes zero, so the plasmon can be many eV wide, and another zero could have counted. Its energy hasn't been tested against measurement.", "The remaining notes are on the crystal's structure and ground state.", "r²SCAN can give a metal moments that are too large, or that the real one lacks, and can choose the wrong order.", "r²SCAN puts the magnetic metals Cr, Fe and Co too low in energy beside many of their compounds, so this crystal's energy above the hull may be too high."], "values": {"unscreened_plasma_energy_of_free_electrons_eV": 3.98, "least_unscreened_plasma_energy_over_polarisations_eV": 3.74, "polarisation_of_plasmon_and_onset": "along c", "lowest_plasmon_eV": 10.56, "interband_onset_eV": null, "reflectance_percent": {"450 nm": 53, "550 nm": 56, "633 nm": 55, "650 nm": 55}, "permittivity_at_633_nm": {"ε1": -3.5, "ε2": 17}, "interband_ε2": {"0.5 eV": 44, "0.75 eV": 38, "1 eV": 29, "1.25 eV": 23, "1.5 eV": 23, "2 eV": 17, "3 eV": 7.9, "5 eV": 6.1}, "plasmonic_quality_−ε1/ε2_at_633_nm": 0.21, "colour_CIELAB": {"L*": 79, "a*": -1, "b*": 2, "C*": 2}, "sunlight_absorbed_by_an_opaque_piece_percent": 42, "daylight_through_a_10_nm_film_percent": 29, "width_of_hyperbolic_range_eV": 0.0, "absorption_of_a_small_sphere_in_water_um2_per_um3": {"400 to 700 nm": 22, "700 to 1350 nm": 6.0}, "mean_interband_ε2_from_800_to_2500_nm": 32}, "structure": {"cell": {"a": 5.272, "c": 3.672}, "sites": [["La", "2e", 0, 0.5, 0.5], ["Co", "1a", 0, 0, 0], ["Zn", "1c", 0.5, 0.5, 0], ["N", "1b", 0, 0, 0.5]], "relaxed_in": "r²SCAN", "starting_structure": "a calculated one from the Alexandria database"}, "ground_state": {"method": "r²SCAN", "program": "dft", "energy_above_hull_meV_per_atom": 111, "magnetic_order": "ferromagnetic"}, "notes_on_the_results": {"notes": ["The free electrons' plasma energy is 3.98 eV (3.7 across c and 4.4 along c). The plasmon is given for light polarised along c, where the crystal conducts best. With the transitions between bands, the lowest plasmon lies at 10.56 eV, where that polarisation's ε₁ rises through zero and ε₂, with the free electrons' part, is 1.0.", "Up to 8 eV, the mean ε₂ of the transitions between bands has a local peak of 50 at 0.6 eV. For light polarised along c, the ε₂ of the transitions between bands is already over 1 at 0.3 eV, the lowest energy that is looked at, so no onset is given. A clear window, in which it stays under 1 just above the plasmon, is looked for only where the plasmon lies under 5 eV.", "At 633 nm, depending on the polarisation, it reflects 52% across c and 60% along c, a contrast of 8 points.", "The absorption of a small sphere of it in water has no strong, clear peak between 0.5 and 5 eV, but rises to 77 μm² per μm³ by 5 eV. The sphere's plasmon needs ε₁ near −3.5 and a small ε₂.", "From 4.17 eV to 4.65 eV, ε₁ is negative for one polarisation and positive for another, and that is the widest of several such stretches. But to count as hyperbolic it has to be larger in size than ε₂ in both, and no such range is 0.05 eV wide. Within that stretch it comes nearest at 4.40 eV, where ε is 0.82 + 6.2i across c and −0.61 + 6.4i along c."]}, "run_times": {"this_property": ["r²SCAN single point with independent-particle optics (5 atoms, 896 k-points, 448-point k-mesh for the optics, 89 bands, k·p interpolation between the k-points, spin-polarised): 66 s on 4 vCPUs (AMD EPYC)."]}}